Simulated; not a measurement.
{"formula": "SiAs", "space_group": "C2/m", "property": "point defect", "of": {"defect": "interstitial H"}, "method": {"name": "r²SCAN+rVV10 supercell at one k-point, searched from several starting structures in PBEsol, corrected for its size, and set against HSE06's band edges", "program": "VASP 6.6.1, with our DFT code for the band edges and the permittivity, and pydefect 0.10.1 for the correction", "known_error": "Hydrogen's levels were 0.07 eV from measured ones on average in eight semiconductors; formation energies were 0.5 eV off for Schottky and Frenkel pairs, nearly all in halides, and a like calculation of neutral oxygen vacancies was 0.8 eV off."}, "notes": ["Charges from +1 to −1 were calculated, in a supercell of 48 atoms whose images lie 9.8 Å apart. There, at one mean-value k-point, away from Γ, VASP relaxed 14 defect structures with PBEsol, and then, with r²SCAN+rVV10, the best at each charge that the defect held. A relaxation stops, often at its first step in the second functional, once it is predicted to gain under 4 meV more in the first or 8 meV in the second, and that gain is counted. One that runs out of steps may have up to 50 meV left. The size correction (after Kumagai and Oba) uses a static permittivity of 7.7 to 11.7 by axis.", "H₂ is taken as no richer than at 1000 K and 1 bar, and all else is at 0 K.", "Only its likeliest places were calculated, so a lower one may have been missed. Only the nearest neighbours are listed, so longer bonds may be left out.", "The remaining notes are on the crystal's structure and ground state.", "The gap in r²SCAN+rVV10 is typically 20 to 30% too narrow, by our tests."], "structure": {"cell": {"a": 16.235, "b": 3.67, "c": 9.63, "beta": 107.04}, "sites": [["Si", "4i", 0.0665, 0, 0.0901], ["Si", "4i", 0.2629, 0, 0.7063], ["Si", "4i", 0.368, 0, 0.5853], ["As", "4i", 0.0383, 0, 0.322], ["As", "4i", 0.3342, 0, 0.3282], ["As", "4i", 0.3496, 0, 0.9524]], "relaxed_in": "r²SCAN+rVV10", "starting_structure": "a calculated one from the Open Quantum Materials Database"}, "values": {"host_band_gap_eV": 1.52, "stable_charges": [1, -1], "transition_levels": [{"charges": "+1/-1", "above_valence_band_eV": 0.71, "below_conduction_band_eV": 0.82}], "formation_energy_with_fermi_level_at_valence_band_top_eV": {"+1": 1.06, "0": 2.32, "-1": 2.48}, "formation_energy_with_fermi_level_in_mid_gap_eV": 1.71, "growth_for_these_energies": {"favours_the_defect": "most", "chemical_potentials_from_elements_at_0_K_eV": {"H": -0.71}, "in_equilibrium_with": ["H₂ gas at 1000 K and 1 bar"]}}, "ground_state": {"method": "r²SCAN+rVV10", "program": "our DFT code", "energy_above_hull_meV_per_atom": 0, "magnetic_order": "none"}, "notes_on_the_results": {"notes": ["Aligned by the mean electrostatic potential, HSE06's valence-band top lies 0.18 eV below r²SCAN+rVV10's, and its conduction-band bottom 0.20 eV above r²SCAN+rVV10's, whose gap is 1.15 eV with the supercell's settings. Unless it is said below, a deep level stays put while those edges move, so its depth changes by that edge's shift.", "The level (+1/−1) takes more than one electron at once (negative U), and there the charge 0 lies 0.55 eV higher.", "At a charge of +1, it has 1 As at 1.53 Å. At a charge of −1, it has 3 Si at 1.72 to 2.06 Å."]}, "run_times": {"this_property": ["Our DFT code, r²SCAN single point, 2 runs (12 atoms): 6 s (36 k-points) and 26 s (144 k-points) on 4 vCPUs (Intel Xeon).", "Our DFT code, r²SCAN single point with band energies, 5 runs (12 atoms): from 7 s (36 k-points, bands at 15 k-points) to 22 s (36 k-points, bands at 90 k-points) on 4 vCPUs, summing to 61 s.", "Our DFT code, HSE06 single point with band energies (12 atoms, 60 k-points, bands at 4 k-points): 1.9 min on 16 vCPUs (AMD EPYC).", "Our DFT code, r²SCAN DFPT Γ-point phonons, permittivity and Born charges with their ground state (12 atoms, 96 k-points, further k-points of its own for the field's response): 77 s on 16 vCPUs (AMD EPYC).", "pydefect, finite-size charge corrections, 14 runs: 2 to 3 s each on 4 vCPUs (AMD EPYC), summing to 30 s.", "Its runs, timed or not, include those on the perfect crystal, and any on an element, but not those behind its hull of competing phases."]}}